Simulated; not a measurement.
{"capacitor": "A film of polar (Pca2₁) HfO₂ (001), 8 cation planes thick, at the polar bulk's lattice, between O-ended IrO₂(100) electrodes", "model": "It's a periodic stack at 0 K, which starts as one domain with abrupt, coherent interfaces, though the search may move their outermost anions. One slab of the electrode joins the film's top to the next image's bottom, which shorts the capacitor. The cell's area is 78.5 Å², each plane has 6 of the film's cations, and the electrodes are strained onto it. Unless a change is named, the film starts stoichiometric, with each face ending in half of a plane of O, one for each outermost cation. Polarisation is counted from the cubic fluorite's, with every O kept between its two planes of cations.", "method": "Plane-wave PAW DFT in VASP 6.6.1 at 520 eV, with 2 irreducible k-points, Gaussian smearing of 0.15 eV and no spin. For each face the learned potential PET-MAD proposed structures, from a basin-hopping search of the registry and the outermost atoms' places, at one orientation of the electrode. Where it found several low ones, they were ranked by three DFT steps each, in a film of 6 cation planes whose middle was held as in the bulk. The whole stack's atoms and its third cell vector were then relaxed in r²SCAN+rVV10, with PET-MAD proposing the steps. Every other method is a single point on that structure. A barrier is the distance from the Fermi level to the film's band edge, extrapolated to its outermost cations along the straight line of the electrostatic potential at its middle's atoms, whose slope is the field. In a polar (001) fluorite that line is fitted with a tail from each face, which falls to 31% a plane, so its field is the one that the middle would have without the faces' distortions. r²SCAN+rVV10's edges are those of a crystal that repeats the film's middle, on a Γ-centred mesh and without spin–orbit coupling. Each other method's edges are those, moved by its difference from r²SCAN+rVV10 in the bulk. r²SCAN+rVV10, PBEsol, LDA and RPBE, whose gaps are too small, are each self-consistent in the whole stack, as is TASK, whose gap is wider. The values with HSE06's edges keep r²SCAN+rVV10's potential and Fermi level in the stack. The polarisation is the Berry phase of the crystal that repeats the middle, and the displacement field adds the electrons' response to the film's field, by PBEsol's optical permittivity. A layer's offset is null where it lacks a fifth or more of the bulk's anions. A contact is a pair within 1.2 times the sum of its covalent radii, and isn't a bond where anions lie between two metals.", "known_errors": "These ideal interfaces miss our marks against measured ones, which are rough, oxidised and full of defects. Our 52 barriers with HSE06's edges are a mean of 0.6 eV (28%) off, counting three that we couldn't calculate as wholly wrong, and their changes between electrodes 0.47 eV (94%), with 71% of signs right. In GaN the Fermi level always came out too near the valence band, by up to 1.2 eV. In our own tests, HSE06 in the whole stack differed from its edges alone by a mean of 0.15 eV, and by up to 0.7 (25%). An electrode twice as thick moved two stacks' barriers by up to 0.07 eV (3%), and Quantum ESPRESSO matched VASP's PBEsol barriers to a mean of 0.01 eV (under 1%). The barriers' changes on switching also miss our mark. Eight are a mean of 0.7 eV (130%) from measured ones, which is worse than guessing no change. SrRuO₃'s screening length on BaTiO₃ is 2.1 and 3.4 times two measured ones. An electrode twice as thick moved two stacks' changes by 0.05 eV (14 and 10%). Faces of nearly the same energy can have very different barriers, and the search can miss a lower one. Between HfO₂, Hf₀.₅Zr₀.₅O₂ and ZrO₂ on one electrode, beyond the usual shift between those films, 30% of the barriers differed by over 0.25 eV (14% of their mean), and the worst by 2.5 eV, which can reverse the change on switching. So such a difference may come from the face that was found, and not from the film or electrode.", "numerical_checks": "The relaxation took 9 DFT points, and left a largest force of 0.021 eV/Å. With the faces' tails fitted, r²SCAN+rVV10's voltage across the film, as the top's barrier less the bottom's, is -1.97 V, where a plain line gives -1.93. A single point with spin ended with moments of up to 0.57 µB, on Ir, and an energy 0.135 eV a cell lower. A finer k-mesh moves PBEsol's barriers by up to 0.010 eV (0.2% of its gap), and the voltage across the film from -1.825 to -1.816 V (by 0%). Spin moves r²SCAN+rVV10's barriers by up to 0.029 eV (0.6% of its gap), and the voltage across the film from -1.968 to -1.959 V (by 0%).", "doubts": ["The electrode is strained by up to 5.1%."], "the_film's_bulk": {"lattice": "stress-free", "atoms_in_its_cell": 12, "that_cell's_r²SCAN+rVV10_edges_A": [5.221, 5.012, 5.035], "angles_deg": [90.0, 90.0, 90.0], "gaps_eV": {"r²SCAN+rVV10": 4.95, "PBEsol": 4.36, "LDA": 4.28, "RPBE": 4.54, "TASK": 5.82, "HSE06": 6.12}, "the_polar_phase's_r²SCAN+rVV10_polarisation_across_the_film_uC_per_cm2": 54.8, "its_PBEsol_optical_permittivity": 5.0}, "the_electrodes": {"crystal": "rutile IrO₂", "face": "O-ended IrO₂(100)", "r²SCAN+rVV10_bulk_a_b_c_A": [4.493, 4.493, 3.176], "principal_strains_to_fit_the_film_percent": [-3.4, -5.1], "atomic_planes": 15, "atoms_in_its_first_plane": {"O": 6}}, "on_switching": {"about": "The downward state is the upward one inverted. Each polarity has its own lowest interfaces, so these include any change in their bonding or registry, which a real electrode may not follow. The effective screening length is ε₀ times the barrier's change over the displacement field's, and is negative where that bonding outweighs the imperfect screening.", "either_electrode": {"electron_barrier_with_the_polarisation_pointing_away_less_towards_it_eV": {"r²SCAN+rVV10": 1.97, "PBEsol": 1.82, "LDA": 1.81, "RPBE": 1.83, "TASK": 2.12, "the_methods_agree_in_sign": "yes", "PBEsol_on_a_finer_k-mesh": 1.82, "r²SCAN+rVV10_with_spin": 1.96}, "r²SCAN+rVV10_effective_screening_length_A": 0.288}}, "polarised_upwards": {"outcome": "It stays polar, with 64% of the bulk's polarisation across its middle, though at a face it became distorted.", "between_the_outermost_cation_planes_A": 17.64, "barriers_at_the_bottom_and_top_eV": {"HSE06's edges on r²SCAN+rVV10's line-up": {"for_electrons": [4.42, 2.45], "for_holes": [1.69, 3.66]}, "r²SCAN+rVV10": {"for_electrons": [3.99, 2.02], "for_holes": [0.94, 2.91]}, "PBEsol": {"for_electrons": [3.47, 1.64], "for_holes": [0.89, 2.71]}, "LDA": {"for_electrons": [3.38, 1.57], "for_holes": [0.89, 2.7]}, "RPBE": {"for_electrons": [3.63, 1.81], "for_holes": [0.9, 2.73]}, "TASK": {"for_electrons": [4.74, 2.62], "for_holes": [1.07, 3.19]}, "PBEsol_on_a_finer_k-mesh": {"for_electrons": [3.46, 1.64], "for_holes": [0.9, 2.71]}, "r²SCAN+rVV10_with_spin": {"for_electrons": [3.96, 2.01], "for_holes": [0.97, 2.93]}}, "upward_field_in_the_film_MV_per_cm": {"r²SCAN+rVV10": -11.2, "PBEsol": -10.3, "LDA": -10.2, "RPBE": -10.4, "TASK": -12.0}, "r²SCAN+rVV10_in_the_middle": {"upward_polarisation_of_its_structure_at_no_field_uC_per_cm2": 35.2, "upward_displacement_field_uC_per_cm2": 30.3, "strain_across_the_film_percent": 0.5}, "r²SCAN+rVV10_cation_planes_from_the_bottom": {"height_A": [0.0, 2.46, 5.06, 7.59, 10.12, 12.65, 15.2, 17.64], "cations'_offset_above_their_layer's_anions_A": [null, 0.12, 0.19, 0.2, 0.2, 0.19, 0.18, null], "that_offset_in_the_bulk_A": [0.29, 0.29, 0.29, 0.29, 0.29, 0.29, 0.29, 0.29], "states_at_the_Fermi_level_per_eV_and_cation": [0.063, 0.0039, 0.0005, 3.6e-05, 1.8e-05, 0.00017, 0.003, 0.055], "nearest_phase_of_each_pair_of_neighbouring_layers": ["distorted", "polar upwards, but distorted", "polar upwards", "polar upwards", "polar upwards", "polar upwards", "polar upwards, but distorted"], "cations'_mean_Bader_charge_e": [2.64, 2.66, 2.66, 2.66, 2.66, 2.65, 2.65, 2.62]}, "r²SCAN+rVV10_interfaces": {"bottom": {"outermost_cations_to_the_electrode's_first_plane_A": 1.72, "that_plane's_buckling_A": 0.42, "outermost_non-metals'_heights_beyond_those_cations_A": {"O": [1.05, 1.15, 1.15, 1.22, 1.24, 1.52]}, "contacts_from_the_film_to_the_electrode": [{"pair": "O–Ir", "per_nm2": 7.6, "shortest_and_mean_A": [1.86, 1.95]}, {"pair": "Hf–O", "per_nm2": 11.5, "shortest_and_mean_A": [2.12, 2.37]}, {"pair": "Hf–Ir", "per_nm2": 14.0, "shortest_and_mean_A": [2.89, 3.31]}], "the_film_is_reconstructed_here": "Its atoms under the outermost cations lie up to 1.0 Å from the bulk's sites.", "Bader_charge_of_the_electrode's_nearer_half_e_per_nm2": -0.74, "outermost_non-metals'_mean_Bader_charges_e": {"O": -1.08}, "search": "PET-MAD relaxed 192 structures, and DFT tried 4. In J/m² over the chosen one they had 0.00, 0.00, 0.02, 0.01 in r²SCAN+rVV10, roughly, and -0.00, 0.00, 0.00, 0.02 on PET-MAD."}, "top": {"outermost_cations_to_the_electrode's_first_plane_A": 1.53, "that_plane's_buckling_A": 0.55, "outermost_non-metals'_heights_beyond_those_cations_A": {"O": [0.78, 0.84, 0.88, 0.96, 1.05, 1.28]}, "contacts_from_the_film_to_the_electrode": [{"pair": "O–Ir", "per_nm2": 7.6, "shortest_and_mean_A": [1.9, 2.02]}, {"pair": "Hf–O", "per_nm2": 11.5, "shortest_and_mean_A": [2.03, 2.17]}, {"pair": "Hf–Ir", "per_nm2": 14.0, "shortest_and_mean_A": [2.68, 3.24]}], "the_film_is_reconstructed_here": "Its atoms under the outermost cations lie up to 0.7 Å from the bulk's sites.", "Bader_charge_of_the_electrode's_nearer_half_e_per_nm2": -2.19, "outermost_non-metals'_mean_Bader_charges_e": {"O": -1.13}, "search": "PET-MAD relaxed 192 structures, and DFT tried 4. In J/m² over the chosen one they had 0.03, 0.00, 0.01, 0.23 in r²SCAN+rVV10, roughly, and -0.01, 0.00, 0.00, 0.27 on PET-MAD."}}, "r²SCAN+rVV10_structure": {"formula": "O156Hf48Ir30", "cell_A": [[5.221, 0.0, 0.0], [0.0, 15.035, 0.0], [1.639, -6.454, 32.477]], "only_these_atoms_are_printed": "those from 0.7 Å inside the outermost cations' planes to 3.7 Å outside", "atoms_x_y_z_A": "O 0.96 2.44 -3.69; O 4.38 12.51 -3.65; O 0.87 9.98 -3.60; O 2.65 7.45 -3.55; O 4.50 4.95 -3.51; Ir 1.16 0.71 -2.82; Ir 2.79 13.26 -2.81; Ir 4.53 10.78 -2.73; Ir 1.05 8.24 -2.68; Ir 4.70 3.18 -2.65; Ir 2.90 5.72 -2.64; O 1.17 14.03 -1.86; O 2.89 11.53 -1.81; O 4.83 1.36 -1.81; O 4.65 9.04 -1.76; O 1.36 6.51 -1.63; O 2.27 1.44 -1.52; O 3.30 4.06 -1.44; O 0.26 11.50 -1.24; O 3.75 13.93 -1.22; O 0.66 3.73 -1.15; O 3.91 6.52 -1.15; O 1.87 9.05 -1.05; Hf 5.03 0.03 -0.09; Hf 2.32 2.71 -0.02; Hf 4.92 5.10 -0.01; Hf 2.78 12.60 0.01; Hf 0.24 9.88 0.02; Hf 2.47 7.45 0.09; Hf 4.98 12.54 17.46; Hf 2.13 10.11 17.52; Hf 5.00 2.19 17.60; Hf 2.44 14.82 17.65; Hf 2.33 5.03 17.71; Hf 0.02 7.57 17.90; O 0.35 10.89 18.42; O 3.70 6.25 18.48; O 1.46 1.28 18.52; O 3.50 13.41 18.60; O 1.73 8.49 18.69; O 4.01 0.87 18.90; O 5.02 3.56 18.92; O 0.85 13.54 19.02; O 0.95 6.01 19.09; O 2.47 3.66 19.25; O 2.73 10.98 19.28; O 4.38 8.56 19.45; Ir 4.45 14.28 20.14; Ir 2.61 1.80 20.14; Ir 1.05 11.76 20.16; Ir 2.72 9.22 20.29; Ir 0.89 4.28 20.29; Ir 4.45 6.73 20.32; O 2.82 0.01 20.99; O 4.67 12.55 21.04; O 1.13 10.02 21.10; O 1.10 2.55 21.15; O 2.85 7.46 21.17; O 4.54 4.98 21.18"}}, "run_times": ["r²SCAN+rVV10 relaxation of the film's bulk crystal in VASP (12 atoms): 678 s on 32 vCPUs (AMD EPYC).", "r²SCAN+rVV10, PBEsol, LDA, RPBE, TASK band edges of the film's bulk crystal in VASP (12 atoms): 100 s on 32 vCPUs (AMD EPYC).", "HSE06 band edges of the film's bulk crystal in VASP (12 atoms): 1,671 s on 32 vCPUs (AMD EPYC).", "r²SCAN+rVV10 Berry phases and PBEsol optical permittivity of the film's bulk crystal in VASP (12 atoms): 1,045 s on 32 vCPUs (AMD EPYC).", "r²SCAN+rVV10 relaxation of an electrode's bulk crystal in VASP (6 atoms): 997 s on 16 vCPUs (AMD EPYC).", "search for an interface's structure with the learned potential PET-MAD, 2 runs (162 atoms): 999 to 1,058 s each on 32 vCPUs (AMD EPYC).", "first relaxation of a capacitor with the learned potential PET-MAD, 8 runs (198 to 234 atoms): 18 to 47 s each on 8 vCPUs (AMD EPYC, Intel Xeon).", "r²SCAN+rVV10 relaxation of a capacitor in VASP, with steps from PET-MAD, 9 runs (198 to 234 atoms): 1,689 to 7,879 s each on 32 vCPUs (AMD EPYC, Intel Xeon).", "r²SCAN+rVV10 single point of a capacitor in VASP, with Bader charges by critic2 (234 atoms): 2,223 s on 32 vCPUs (AMD EPYC).", "PBEsol, LDA, RPBE single points of a capacitor in VASP (234 atoms): 1,783 s on 32 vCPUs (AMD EPYC).", "PBEsol single point of a capacitor in VASP (234 atoms): 1,824 s on 32 vCPUs (AMD EPYC).", "r²SCAN+rVV10 single point of a capacitor with spin in VASP (234 atoms): 3,415 s on 32 vCPUs (Intel Xeon).", "TASK single point of a capacitor in VASP (234 atoms): 2,048 s on 32 vCPUs (AMD EPYC).", "r²SCAN+rVV10 band edges and Berry phase of a crystal that repeats the film's middle in VASP (12 atoms): 105 s on 32 vCPUs (AMD EPYC)."]}